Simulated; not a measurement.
{"formula": "SrYSb", "space_group": "I4/mmm", "property": "Mössbauer parameters", "of": {"nucleus": "121Sb"}, "method": {"name": "r²SCAN+rVV10", "program": "dft", "known_error": "In our tests its isomer shifts missed 16 measured ones by 0.5 mm/s on average, and its quadrupole couplings missed 83 measured ones of various elements, three of them Sb's, by 10% in the median."}, "notes": ["The parameters are for atoms at rest. Velocities are for the γ ray of 37.13 keV. The coupling is eQVzz, for the ground level's tabulated quadrupole moment Q of −543 mb (Stone, IAEA, INDC(NDS)-0833, 2021).", "The hyperfine field rests on the calculated magnetic order, leaves out its orbital and dipolar parts, and isn't given as a value. At Sb in Pd₂MnSb it was 15% too large (Phys. Rev. C 13, OSTI 7362589).", "The isomer shift is against InSb, from the density at the nucleus by a straight line that is fitted to the measured shifts of 16 sites. In our tests that line put InSb itself at +0.47 mm/s, and not at zero. How well it ranks similar crystals hasn't been tested.", "Spin–orbit coupling is left out, which can move the gradients at and beside Sb. In our tests it moved some heavy elements' by next to nothing, and Bi's in Bi₂Se₃ by over half.", "The gradients are those of the magnetic state, whose order, uneven filling of the orbitals or slight distortion can give a site a gradient or an asymmetry that the structure's symmetry forbids.", "The remaining notes are on the crystal's structure and ground state.", "r²SCAN+rVV10 can give a metal moments that are too large, or that the real one lacks, and can choose the wrong order."], "caution": "The crystal's structure or ground state is in some doubt; see the notes after the results.", "structure": {"cell": {"a": 4.805, "c": 17.223}, "sites": [["Sr", "4e", 0, 0, 0.1748], ["Y", "4c", 0, 0.5, 0], ["Sb", "4e", 0, 0, 0.3724]], "relaxed_in": "r²SCAN+rVV10", "starting_structure": "a calculated one from the Alexandria database"}, "values": {"sites": {"Sb": {"isomer_shift_mm_per_s": 1.7, "quadrupole_coupling_mm_per_s": 0.46, "Vzz_1e21_V_per_m2": -1.06, "asymmetry": 0, "Vzz_axis": "along c (towards a neighbouring Sr)", "contact_hyperfine_field_T": null}}}, "ground_state": {"method": "r²SCAN+rVV10", "program": "dft", "energy_above_hull_meV_per_atom": 29, "magnetic_order": "ferromagnetic", "kind_of_order_is_decided_in_this_method": false}, "notes_on_the_results": {"notes": ["At Sb the calculation gives a contact hyperfine field of −2.7 T, counted as positive along the crystal's net spin moment.", "By Löwdin's projections, Sb's valence shell holds 1.48 s and 4.00 p electrons, of which the p orbital along the axis of Vzz holds 1.34 electrons, and the two across it 1.33 each on average. These counts move charge from anions to cations, so they compare only between sites with like neighbours, and to about 0.03 electron. In our tests an imbalance of under 0.2 electron followed the gradient poorly. In a few test crystals an s electron was worth about −19 mm/s of shift, and a p electron +1.", "The remaining notes are on the crystal's structure and ground state.", "The magnetic order is undecided, since the lowest states are too close to rank with confidence."]}, "run_times": {"this_property": ["r²SCAN+rVV10 single point with electric field gradients, 2 runs (6 atoms, spin-polarised): 32 s (1,125 k-points) and 45 s (1,944 k-points) on 16 vCPUs (AMD EPYC).", "r²SCAN+rVV10 single point (6 atoms, 400 k-points, spin-polarised): 60 s on 4 vCPUs (AMD EPYC).", "Together these used 25 vCPU-minutes."]}}